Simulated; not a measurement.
{"formula": "Hf3ZrS8", "space_group": "R-3m", "property": "point defect", "of": {"defect": "S vacancy", "site": ["S", "18h", 0.1653, 0.8347, 0.0868]}, "method": {"name": "DD-RSH-CAM supercell at one k-point, with the atoms held where r²SCAN+rVV10 left them after a search in PBEsol, and corrected for its size", "program": "VASP 6.6.1, with our DFT code for the band gap and the permittivities, and pydefect 0.10.1 for the correction", "known_error": "Seven anion vacancies' levels were 0.2 eV from measured ones on average."}, "notes": ["A shallow level's depth isn't the hybrid's own, since the model takes its mass and permittivity from the study in r²SCAN.", "The remaining notes are on the crystal's structure and ground state.", "The gap in r²SCAN+rVV10 is typically 20 to 30% too narrow, by our tests."], "caution": "Some of these results are doubtful; see the notes after them.", "values": {"host_band_gap_eV": 1.95, "stable_charges": [2, 1, 0], "further_charges_may_be_stable": true, "transition_levels": [{"charges": "+2/+1", "above_valence_band_eV": 1.86, "below_conduction_band_eV": 0.09, "kind": "shallow donor"}, {"charges": "+1/0", "above_valence_band_eV": 1.92, "below_conduction_band_eV": 0.02, "kind": "shallow donor"}]}, "structure": {"cell": {"a": 7.289, "c": 18.011}, "sites": [["Hf", "9d", 0.5, 0, 0.5], ["Zr", "3b", 0, 0, 0.5], ["S", "6c", 0, 0, 0.2463], ["S", "18h", 0.1653, 0.8347, 0.0868]], "relaxed_in": "r²SCAN+rVV10", "starting_structure": "a calculated one from the Alexandria database"}, "ground_state": {"method": "r²SCAN+rVV10", "program": "our DFT code", "energy_above_hull_meV_per_atom": 8, "magnetic_order": "none"}, "notes_on_the_results": {"notes": ["Charges from +2 to 0 were calculated, in a supercell of 48 atoms whose images lie 10.3 Å apart. There, at one mean-value k-point, away from Γ, VASP relaxed six defect structures with PBEsol, and then, with r²SCAN+rVV10, the best at each charge that the defect held. A relaxation stops, often at its first step in the second functional, once it is predicted to gain under 4 meV more in the first or 8 meV in the second, and that gain is counted. One that runs out of steps may have up to 50 meV left. The size correction (after Kumagai and Oba) uses a static permittivity of 5 to 38 by axis. Of two sites it is on the one that is lowest at a charge of +2, by 0.00 eV in PBEsol. Its other charges were started only there, and on another site its levels may differ.", "VASP then ran DD-RSH-CAM on two of the defect's structures and on the perfect cell, with the atoms held. Those are the states that were stable in r²SCAN or might become so, and the hybrid hasn't tested any other charge. The valence-band top is the perfect cell's highest level, moved by r²SCAN's step from its k-point to the true top, and the gap of 1.9 eV is DD-RSH-CAM's by our DFT code. These values leave out spin–orbit coupling, which hardly changes the ground state's gap. DD-RSH-CAM's share of exact exchange falls from 100% at short range to 14% at long range, which is the inverse of the crystal's electronic permittivity, and is half way between at 0.4 Å. Where a band edge is made of d levels whose shell isn't full, DD-RSH-CAM's gap can be far too wide: by 1 to 3 eV in the monoxides from MnO to NiO (Liu et al., 2020, J. Phys.: Condens. Matter 32, 015502). In our tests it is 0.7 eV too wide in TiO₂, whose shell is empty, and in LiCoO₂, whose cobalt has no moment, it is 6.5 eV where HSE06 gives 4.2.", "As the Fermi level rises through the gap, the defect's charge goes from +2 to +1, then 0. (+2/+1) is shallow: no deeper state of its electron was found, and a hydrogen-like model with a calculated band mass of 0.6 free-electron masses binds it by roughly 0.086 eV. (+1/0) is shallow: no deeper state of its electron was found, and a hydrogen-like model with a calculated band mass of 0.6 free-electron masses binds it by roughly 0.022 eV. No negative state was found to be stable in the gap.", "Counting from the valence-band top, the study from r²SCAN+rVV10's energies, in HSE06's gap of 1.7 eV, has (+2/+1) shallow, about 0.086 eV from the conduction-band bottom by a hydrogen-like model; (+1/0) shallow, about 0.022 eV from the conduction-band bottom by a hydrogen-like model.", "At a charge of +2, its 2 nearest Hf (at first 2.54 Å away) move about 0.35 Å outwards, and its nearest Zr (at first 2.56 Å away) moves about 0.35 Å outwards.", "In DD-RSH-CAM some of the charge is in a band at a charge of +1, so that state is left out.", "No run was made at a negative charge, since the search stops where PBEsol shows no level of the defect's own for more electrons, so such a state isn't ruled out.", "These further numbers aren't settled. A state at a charge of +1 isn't counted, since some of the charge is in a band. If it is counted, then by DD-RSH-CAM's own states, at +2 and +1, (+2/+1) lies 0.13 eV below the conduction-band bottom. The energy of so spread an electron depends on the cell. At its one k-point, the perfect crystal's lowest empty level lies 0.34 eV above the conduction-band bottom, and the electron gains up to 0.24 eV by exchange with itself."]}, "run_times": {"this_property": ["Our DFT code, r²SCAN DFPT permittivity and Born charges with their ground state (12 atoms, 108 k-points, 6×6×6 k-mesh for the density and further k-points of its own for the field's response): 35 s on 16 vCPUs (AMD EPYC).", "Our DFT code, RPA@r²SCAN dielectric matrix at one q-point with its ground state (12 atoms, 4 k-points, 1,152 empty bands, 150 eV screening cutoff): 15 s on 16 vCPUs (AMD EPYC).", "Our DFT code, DD-RSH-CAM single point (12 atoms, 4×4×4 k-mesh): 58 s on 16 vCPUs (AMD EPYC).", "Our DFT code, DD-RSH-CAM's screened stand-in single point with band energies (12 atoms, 4×4×4 k-mesh, bands at 1 k-point): 2.1 min on 16 vCPUs (Intel Xeon).", "Our DFT code, r²SCAN single point, 2 runs (12 atoms): 9 s (50 k-points) and 12 s (5×5×5 k-mesh) on 4 vCPUs (AMD EPYC).", "Our DFT code, r²SCAN single point with band energies, 2 runs (12 atoms, 50 k-points): 11 s (bands at 11 k-points) and 16 s (bands at 33 k-points) on 4 vCPUs (AMD EPYC).", "Our DFT code, HSE06 single point with band energies (12 atoms, 4×4×4 k-mesh, bands at 1 k-point): 67 s on 16 vCPUs (AMD EPYC).", "Our DFT code, r²SCAN single point with band energies (12 atoms, 4×4×4 k-mesh, bands at 4 k-points): 7 s on 4 vCPUs (AMD EPYC).", "Our DFT code, r²SCAN DFPT Γ-point phonons, permittivity and Born charges with their ground state (12 atoms, 108 k-points, 6×6×6 k-mesh for the density and further k-points of its own for the field's response): 78 s on 16 vCPUs (AMD EPYC).", "pydefect, finite-size charge corrections, 7 runs: 2 to 3 s each on 4 vCPUs, summing to 16 s.", "Its runs, timed or not, include those on the perfect crystal, and the semilocal search for the defect's structures."]}}